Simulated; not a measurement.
{"formula": "C14H9IN4O2", "space_group": "P-1", "property": "electric field gradients and quadrupole couplings", "method": {"name": "r²SCAN+rVV10", "program": "dft", "known_error": "In our tests on 74 crystals, 83 quadrupole couplings of various elements lay typically 10% from the measured ones, and within 25% four times in five, though small ones can be far off."}, "notes": ["The gradients are for atoms at rest. Vzz is the tensor's principal value of largest size. A coupling is the size of eQVzz/h, for the isotope's tabulated quadrupole moment Q (Stone, IAEA, INDC(NDS)-0833, 2021). A site's number counts its element's sites in the structure's order.", "Spin–orbit coupling is left out, which can move the gradients at and beside I. In our tests it moved some heavy elements' by next to nothing, and Bi's in Bi₂Se₃ by over half.", "Our tests had no ²H, and no ¹⁴N in a molecule. Where water or a CH₃, NH₃ or NH₄ group turns, a measured coupling is an average, and can be far smaller."], "caution": "Some of these results are doubtful; see the notes after them.", "structure": {"cell": {"a": 8.308, "b": 8.608, "c": 9.912, "alpha": 85.77, "beta": 71.69, "gamma": 71.13}, "sites": [["C", "2i", 0.0078, 0.1003, 0.1557], ["C", "2i", 0.0111, 0.7094, 0.6675], ["C", "2i", 0.0446, 0.2359, 0.1919], ["C", "2i", 0.0884, 0.9805, 0.7404], ["C", "2i", 0.1073, 0.7936, 0.5664], ["C", "2i", 0.1484, 0.9271, 0.5995], ["C", "2i", 0.1887, 0.4499, 0.09], ["C", "2i", 0.2727, 0.4781, 0.9511], ["C", "2i", 0.3414, 0.7303, 0.9838], ["C", "2i", 0.3544, 0.605, 0.895], ["C", "2i", 0.4155, 0.8528, 0.9274], ["C", "2i", 0.4447, 0.6039, 0.7498], ["C", "2i", 0.4831, 0.2716, 0.3045], ["C", "2i", 0.4966, 0.1452, 0.2176], ["H", "2i", 0.0157, 0.3943, 0.3653], ["H", "2i", 0.0567, 0.0603, 0.0454], ["H", "2i", 0.1172, 0.085, 0.7701], ["H", "2i", 0.1651, 0.5109, 0.1888], ["H", "2i", 0.2247, 0.9871, 0.5164], ["H", "2i", 0.2744, 0.7324, 0.0971], ["H", "2i", 0.4017, 0.9506, 0.9972], ["H", "2i", 0.4431, 0.0464, 0.2609], ["H", "2i", 0.4545, 0.507, 0.681], ["O", "2i", 0.116, 0.6318, 0.3874], ["O", "2i", 0.2631, 0.8061, 0.3301], ["N", "2i", 0.138, 0.3176, 0.082], ["N", "2i", 0.1669, 0.74, 0.4177], ["N", "2i", 0.1874, 0.2655, 0.9443], ["N", "2i", 0.2678, 0.3622, 0.8665], ["I", "2i", 0.3652, 0.2765, 0.5265]], "relaxed_in": "r²SCAN+rVV10", "starting_structure": "a measured one from the Crystallography Open Database"}, "values": {"sites": {"C1": {"Vzz_1e21_V_per_m2": 3.19, "asymmetry": 0.3}, "C2": {"Vzz_1e21_V_per_m2": 2.69, "asymmetry": 0.31}, "C3": {"Vzz_1e21_V_per_m2": -2.96, "asymmetry": 0.27}, "C4": {"Vzz_1e21_V_per_m2": 3.16, "asymmetry": 0.08}, "C5": {"Vzz_1e21_V_per_m2": -2.97, "asymmetry": 0.69}, "C6": {"Vzz_1e21_V_per_m2": 3.26, "asymmetry": 0.29}, "C7": {"Vzz_1e21_V_per_m2": -2.68, "asymmetry": 0.12}, "C8": {"Vzz_1e21_V_per_m2": -1.57, "asymmetry": 0.45}, "C9": {"Vzz_1e21_V_per_m2": 2.84, "asymmetry": 0.12}, "C10": {"Vzz_1e21_V_per_m2": 2.55, "asymmetry": 0.55}, "C11": {"Vzz_1e21_V_per_m2": 2.97, "asymmetry": 0.15}, "C12": {"Vzz_1e21_V_per_m2": 2.61, "asymmetry": 0.22}, "C13": {"Vzz_1e21_V_per_m2": -3.12, "asymmetry": 0.26}, "C14": {"Vzz_1e21_V_per_m2": 2.54, "asymmetry": 0.2}, "H1": {"Vzz_1e21_V_per_m2": 2.82, "asymmetry": 0.07, "isotope": "2H", "quadrupole_coupling_size_MHz": 0.195, "highest_NQR_line_MHz": 0.15}, "H2": {"Vzz_1e21_V_per_m2": 2.9, "asymmetry": 0.05, "isotope": "2H", "quadrupole_coupling_size_MHz": 0.2, "highest_NQR_line_MHz": 0.153}, "H3": {"Vzz_1e21_V_per_m2": 2.79, "asymmetry": 0.06, "isotope": "2H", "quadrupole_coupling_size_MHz": 0.193, "highest_NQR_line_MHz": 0.148}, "H4": {"Vzz_1e21_V_per_m2": 2.79, "asymmetry": 0.1, "isotope": "2H", "quadrupole_coupling_size_MHz": 0.193, "highest_NQR_line_MHz": 0.15}, "H5": {"Vzz_1e21_V_per_m2": 2.86, "asymmetry": 0.04, "isotope": "2H", "quadrupole_coupling_size_MHz": 0.198, "highest_NQR_line_MHz": 0.15}, "H6": {"Vzz_1e21_V_per_m2": 2.81, "asymmetry": 0.07, "isotope": "2H", "quadrupole_coupling_size_MHz": 0.194, "highest_NQR_line_MHz": 0.149}, "H7": {"Vzz_1e21_V_per_m2": 2.91, "asymmetry": 0.06, "isotope": "2H", "quadrupole_coupling_size_MHz": 0.201, "highest_NQR_line_MHz": 0.154}, "H8": {"Vzz_1e21_V_per_m2": 2.84, "asymmetry": 0.07, "isotope": "2H", "quadrupole_coupling_size_MHz": 0.196, "highest_NQR_line_MHz": 0.151}, "H9": {"Vzz_1e21_V_per_m2": 2.82, "asymmetry": 0.07, "isotope": "2H", "quadrupole_coupling_size_MHz": 0.195, "highest_NQR_line_MHz": 0.15}, "O1": {"Vzz_1e21_V_per_m2": -21.9, "asymmetry": 0.7, "isotope": "17O", "quadrupole_coupling_size_MHz": 13.6, "highest_NQR_line_MHz": 3.77}, "O2": {"Vzz_1e21_V_per_m2": -22.3, "asymmetry": 0.65, "isotope": "17O", "quadrupole_coupling_size_MHz": 13.8, "highest_NQR_line_MHz": 3.86}, "N1": {"Vzz_1e21_V_per_m2": -5.19, "asymmetry": 0.46, "isotope": "14N", "quadrupole_coupling_size_MHz": 2.56, "highest_NQR_line_MHz": 2.22}, "N2": {"Vzz_1e21_V_per_m2": -2.33, "asymmetry": 0.26, "isotope": "14N", "quadrupole_coupling_size_MHz": 1.15, "highest_NQR_line_MHz": 0.938}, "N3": {"Vzz_1e21_V_per_m2": -8.45, "asymmetry": 0.98, "isotope": "14N", "quadrupole_coupling_size_MHz": 4.18, "highest_NQR_line_MHz": 4.16}, "N4": {"Vzz_1e21_V_per_m2": -9.39, "asymmetry": 0.16, "isotope": "14N", "quadrupole_coupling_size_MHz": 4.64, "highest_NQR_line_MHz": 3.66}, "I": {"Vzz_1e21_V_per_m2": 108, "asymmetry": 0.04, "Vzz_axis": "towards a neighbouring C", "isotope": "127I", "quadrupole_coupling_size_MHz": 1798, "highest_NQR_line_MHz": 539}}}, "ground_state": {"method": "r²SCAN+rVV10", "program": "dft", "energy_above_hull_meV_per_atom": 403, "magnetic_order": "none"}, "notes_on_the_results": {"notes": ["By Löwdin's projections, I's p orbital along the axis of Vzz holds 1.09 electrons, and the two across it 1.93 each on average. These counts move charge from anions to cations, so they compare only between sites with like neighbours, and to about 0.03 electron. In our tests such counts followed large changes of a gradient, but not always those of about 10%.", "Where the asymmetry is near 1, Vzz's sign and axis say little.", "The remaining notes are on the crystal's structure and ground state.", "Its volume ends 6% smaller than in the measured structure from which it began. The calculation leaves out thermal and zero-point expansion.", "In our tests on crystals of molecules, so narrow a gap in r²SCAN+rVV10 was typically 25 to 40% narrower than HSE06's, which may itself be too narrow."]}, "run_times": {"this_property": ["r²SCAN+rVV10 single point with electric field gradients (60 atoms, 75 k-points): 46 s on 16 vCPUs (Intel Xeon).", "r²SCAN+rVV10 single point (60 atoms, 75 k-points): 70 s on 16 vCPUs (Intel Xeon).", "Together these used 31 vCPU-minutes."]}}